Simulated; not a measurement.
{"formula": "C11H12O2S2", "space_group": "P2_1", "property": "band gap under pressure", "method": {"name": "r²SCAN+rVV10, from cells of slightly less and more volume with the shape and atoms relaxed, at 0 K", "program": "dft", "known_error": "In our tests of r²SCAN on nine mostly stiff crystals without moments, the gap's dE/d ln V was on average 1.0 eV from the measured one and its dE/dP 7 meV per GPa, though a soft crystal's error per GPa can be many times that."}, "notes": ["The remaining notes are on the crystal's structure and ground state.", "In a crystal of molecules, the gap in r²SCAN+rVV10 was typically 35 to 45% narrower than by G₀W₀ in our tests."], "caution": "Some of these results are doubtful; see the notes after them.", "values": {"gap_slope_with_pressure_meV_per_GPa": null, "gap_slope_with_log_volume_eV": null, "least_direct_gap_slope_with_log_volume_eV": null, "hydrostatic_bulk_modulus_GPa": null}, "structure": {"cell": {"a": 8.273, "b": 6.701, "c": 9.755, "beta": 101.13}, "sites": [["C", "2a", 0.0033, 0, 0.2587], ["C", "2a", 0.0793, 0.3358, 0.3737], ["C", "2a", 0.1086, 0.132, 0.3549], ["C", "2a", 0.1459, 0.5215, 0.8226], ["C", "2a", 0.1869, 0.4448, 0.4724], ["C", "2a", 0.2365, 0.4068, 0.0883], ["C", "2a", 0.2498, 0.0452, 0.4357], ["C", "2a", 0.2803, 0.7718, 0.0257], ["C", "2a", 0.3251, 0.3557, 0.554], ["C", "2a", 0.3564, 0.155, 0.5345], ["C", "2a", 0.3417, 0.5938, 0.1172], ["H", "2a", 0.0254, 0.9102, 0.6897], ["H", "2a", 0.0534, 0.8501, 0.2531], ["H", "2a", 0.1078, 0.4362, 0.0926], ["H", "2a", 0.1611, 0.6012, 0.4875], ["H", "2a", 0.1532, 0.8113, 0.0294], ["H", "2a", 0.275, 0.8886, 0.4206], ["H", "2a", 0.2865, 0.2874, 0.16], ["H", "2a", 0.3594, 0.902, 0.0545], ["H", "2a", 0.3419, 0.6378, 0.2255], ["H", "2a", 0.4064, 0.4427, 0.6324], ["H", "2a", 0.4632, 0.0824, 0.5961], ["H", "2a", 0.4697, 0.5618, 0.1116], ["O", "2a", 0.0998, 0.1485, 0.8939], ["O", "2a", 0.4506, 0.6417, 0.838], ["S", "2a", 0.2339, 0.3023, 0.9161], ["S", "2a", 0.2841, 0.7287, 0.8421]], "relaxed_in": "r²SCAN+rVV10", "starting_structure": "a measured one from the Crystallography Open Database"}, "ground_state": {"method": "r²SCAN+rVV10", "program": "dft", "energy_above_hull_meV_per_atom": 233, "band_gap_eV": 2.77, "magnetic_order": "none"}, "notes_on_the_results": {"notes": ["Under pressure the structure rearranges, with atoms moving by up to 0.14 Å, so the numbers that follow may be far off, and don't count as results. With 2% less and more volume (steps of 0.02 in ln V), and the shape and atoms relaxed, the pressure changes by +0.22 and −0.19 GPa, which is a bulk modulus of 10.1 GPa. Each 1% of volume changes a by 0.29%, b by 0.15% and c by 0.62%, and the angles too. The r²SCAN+rVV10 gap changes by −25 meV when squeezed and by +29 meV when stretched, so dE/d ln V is 1.34 eV and dE/dP is −132.7 meV per GPa. The least direct gap changes by −15 meV when squeezed and by +14 meV when stretched, so its dE/d ln V is 0.71 eV and its dE/dP is −70.6 meV per GPa.", "The remaining notes are on the crystal's structure and ground state.", "Its volume ends 7% smaller than in the measured structure from which it began. The calculation leaves out thermal and zero-point expansion."]}, "run_times": {"this_property": ["r²SCAN+rVV10 relaxation in a fixed cell, 9 runs (54 atoms, 80 k-points): from 18 s (1 step) to 2.4 min (9 steps) on 16 vCPUs, summing to 11 min.", "r²SCAN+rVV10 single point with band energies, 3 runs (54 atoms, 18 k-points): from 21 s (bands at 42 k-points) to 40 s (bands at 39 k-points) on 16 vCPUs (Intel Xeon), summing to 90 s.", "Together these used 3.4 vCPU-hours."]}}